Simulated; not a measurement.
{"formula": "BiInS3", "space_group": "Pnma", "property": "Raman spectrum", "method": {"name": "harmonic modes at Γ, from force constants by displacements in r²SCAN+rVV10, and Born charges and Raman tensors by perturbation theory in r²SCAN, with Placzek's formula for a powder's areas at 532 nm and 300 K, off resonance", "program": "The DFT code, with our own scripts for the modes, their symmetries and their areas", "known_error": "In our tests on 40 insulators, half of 110 measured Raman lines were met within 1.4%, and nine in ten within 7%; the line of largest area was the one that is measured strongest in 8 of 10 crystals (whose spectra we took from memory), and no efficiency was set against a measured one."}, "notes": ["Strongest means of largest area. Widths aren't calculated, and a narrow line may stand taller.", "Only a few kinds of bond are examined in naming a mode's motion, so it may also stretch others.", "The vibrations are calculated without spin–orbit coupling, which can shift them with such heavy atoms.", "The remaining notes are on the crystal's structure and ground state.", "Without spin–orbit coupling, the gap in r²SCAN+rVV10 of a compound of Pb, Bi or Po can be far wider than the real one, as it is in PbTe and Bi₂Te₃.", "With spin–orbit coupling a gap in r²SCAN+rVV10 is usually too narrow, so it needn't be nearer the real one than the gap without."], "caution": "Some of these results are doubtful; see the notes after them.", "values": {"lines_allowed_by_symmetry": 30, "strongest_line_cm-1": 274, "strongest_line_percent_of_area": 37, "strongest_line_efficiency_1e-9_per_cm_per_sr": 7400, "total_efficiency_1e-9_per_cm_per_sr": 20000, "lines": [{"frequency_cm-1": 44, "symmetry": "B1g", "area_percent_of_strongest": null, "kinetic_energy_and_motion": "Bi 95%"}, {"frequency_cm-1": 45, "symmetry": "B3g", "area_percent_of_strongest": null, "kinetic_energy_and_motion": "Bi 95%"}, {"frequency_cm-1": 47, "symmetry": "Ag", "area_percent_of_strongest": null, "kinetic_energy_and_motion": "Bi 64%, In 31%"}, {"frequency_cm-1": 53, "symmetry": "B2g", "area_percent_of_strongest": "<1", "kinetic_energy_and_motion": "Bi 56%, In 33%"}, {"frequency_cm-1": 57, "symmetry": "Ag", "area_percent_of_strongest": 36, "kinetic_energy_and_motion": "Bi 84%"}, {"frequency_cm-1": 73, "symmetry": "B1g", "area_percent_of_strongest": "<1", "kinetic_energy_and_motion": "In 87%"}, {"frequency_cm-1": 75, "symmetry": "B3g", "area_percent_of_strongest": "<1", "kinetic_energy_and_motion": "In 88%"}, {"frequency_cm-1": 75, "symmetry": "B2g", "area_percent_of_strongest": 2, "kinetic_energy_and_motion": "Bi 51%, In 38%"}, {"frequency_cm-1": 80, "symmetry": "B2g", "area_percent_of_strongest": "<1", "kinetic_energy_and_motion": "Bi 70%, S 17%"}, {"frequency_cm-1": 83, "symmetry": "Ag", "area_percent_of_strongest": 7, "kinetic_energy_and_motion": "In 57%, Bi 23%, S 19%"}, {"frequency_cm-1": 149, "symmetry": "Ag", "area_percent_of_strongest": 1, "kinetic_energy_and_motion": "In 64%, S 22%"}, {"frequency_cm-1": 149, "symmetry": "B2g", "area_percent_of_strongest": "<1", "kinetic_energy_and_motion": "In 79%, S 17%"}, {"frequency_cm-1": 183, "symmetry": "B1g", "area_percent_of_strongest": "<1", "kinetic_energy_and_motion": "S 100%; stretches In–S and Bi–S"}, {"frequency_cm-1": 184, "symmetry": "B3g", "area_percent_of_strongest": 4, "kinetic_energy_and_motion": "S 100%; stretches In–S and Bi–S"}, {"frequency_cm-1": 189, "symmetry": "Ag", "area_percent_of_strongest": 9, "kinetic_energy_and_motion": "S 91%; stretches In–S and Bi–S"}, {"frequency_cm-1": 205, "symmetry": "B2g", "area_percent_of_strongest": 2, "kinetic_energy_and_motion": "S 92%; stretches In–S and Bi–S"}, {"frequency_cm-1": 224, "symmetry": "B1g", "area_percent_of_strongest": 4, "kinetic_energy_and_motion": "S 90%; stretches Bi–S and In–S"}, {"frequency_cm-1": 231, "symmetry": "Ag", "area_percent_of_strongest": 58, "kinetic_energy_and_motion": "S 90%; stretches Bi–S"}, {"frequency_cm-1": 231, "symmetry": "B3g", "area_percent_of_strongest": 5, "kinetic_energy_and_motion": "S 95%; stretches Bi–S"}, {"frequency_cm-1": 233, "symmetry": "Ag", "area_percent_of_strongest": 9, "kinetic_energy_and_motion": "S 83%, In 16%; stretches In–S"}, {"frequency_cm-1": 234, "symmetry": "B2g", "area_percent_of_strongest": "<1", "kinetic_energy_and_motion": "S 87%; stretches In–S and Bi–S"}, {"frequency_cm-1": 238, "symmetry": "B3g", "area_percent_of_strongest": 2, "kinetic_energy_and_motion": "S 89%; stretches In–S"}, {"frequency_cm-1": 242, "symmetry": "B1g", "area_percent_of_strongest": 6, "kinetic_energy_and_motion": "S 92%; stretches In–S"}, {"frequency_cm-1": 258, "symmetry": "B2g", "area_percent_of_strongest": "<1", "kinetic_energy_and_motion": "S 92%; stretches Bi–S"}, {"frequency_cm-1": 274, "symmetry": "Ag", "area_percent_of_strongest": 100, "kinetic_energy_and_motion": "S 88%; stretches Bi–S"}, {"frequency_cm-1": 276, "symmetry": "B2g", "area_percent_of_strongest": 2, "kinetic_energy_and_motion": "S 85%; stretches In–S and Bi–S"}, {"frequency_cm-1": 289, "symmetry": "B2g", "area_percent_of_strongest": "<1", "kinetic_energy_and_motion": "S 95%; stretches Bi–S and In–S"}, {"frequency_cm-1": 293, "symmetry": "Ag", "area_percent_of_strongest": 6, "kinetic_energy_and_motion": "S 94%; stretches In–S and Bi–S"}, {"frequency_cm-1": 319, "symmetry": "Ag", "area_percent_of_strongest": 10, "kinetic_energy_and_motion": "S 97%; stretches In–S and Bi–S"}, {"frequency_cm-1": 326, "symmetry": "B2g", "area_percent_of_strongest": "<1", "kinetic_energy_and_motion": "S 93%; stretches In–S and Bi–S"}], "optical_modes_by_where_symmetry_allows_them": {"Raman": "10Ag + 5B1g + 10B2g + 5B3g", "infrared": "9B1u + 4B2u + 9B3u", "neither Raman nor infrared": "5Au"}, "mean_electronic_permittivity": 8.77}, "structure": {"cell": {"a": 9.333, "b": 3.903, "c": 13.11}, "sites": [["Bi", "4c", 0.0166, 0.25, 0.155], ["In", "4c", 0.1571, 0.25, 0.5428], ["S", "4c", 0.1605, 0.25, 0.9776], ["S", "4c", 0.3053, 0.25, 0.7095], ["S", "4c", 0.4965, 0.25, 0.1153]], "relaxed_in": "r²SCAN+rVV10", "starting_structure": "a calculated one from the Alexandria database"}, "ground_state": {"method": "r²SCAN+rVV10", "program": "dft", "energy_above_hull_meV_per_atom": 0, "magnetic_order": "none"}, "notes_on_the_results": {"notes": ["Its lines under 50 cm⁻¹ aren't counted among the strongest, in the shares or in the efficiencies. They lie close to the laser's own line, and their areas go nearly as the inverse square of an unsure frequency. As calculated, and in percent of the strongest line above 50 cm⁻¹, those areas are 20 at 44, 21 at 45 and 43 at 47 cm⁻¹.", "In the vibration at 274 cm⁻¹, with the largest move of an atom taken as 0.1 Å, the first-order changes of length include −0.02 to +0.05 Å for In–S (2.56 to 2.73 Å long, and changing most at 2.59) and −0.01 to +0.07 Å for Bi–S (2.66 to 3.09 Å long, and changing most at 2.66).", "For the three strongest lines above 50 cm⁻¹, the sites with at least 15% of the kinetic energy are: S2 (76%) in the Ag line at 274 cm⁻¹; S1 (78%) in the Ag line at 231 cm⁻¹; Bi (84%) in the Ag line at 57 cm⁻¹. An element's sites are numbered in the structure's order.", "With a least direct gap of only 1.94 eV in r²SCAN+rVV10, the Raman strengths are rough, and in our test a gap of 1.2 eV gave ZnO the wrong strongest line. They grow fast as a gap narrows, so any error in the gap shows in them, and a laser of 2.33 eV that is near the real gap, or above it, gives other strengths, by resonance.", "A separate calculation of its harmonic spectrum, by frozen waves, found no imaginary mode at its own wavevectors.", "The remaining notes are on the crystal's structure and ground state.", "Learned potentials relaxed some other structures of this formula and put them higher, and DFT didn't calculate them, so one may still be lower."]}, "run_times": {"this_property": ["r²SCAN+rVV10 finite-difference Γ-point phonons with their ground state (20 atoms, 36 k-points): 2.3 min on 16 vCPUs (AMD EPYC).", "r²SCAN DFPT permittivity and Born charges with their ground state (20 atoms, 36 k-points, further k-points of its own for the field's response): 36 s on 16 vCPUs (AMD EPYC).", "r²SCAN DFPT Raman tensors and χ⁽²⁾ with their ground state (20 atoms, 36 k-points, further k-points of its own for the field's response): 4.3 min on 16 vCPUs (AMD EPYC).", "Together these used 1.9 vCPU-hours."]}}